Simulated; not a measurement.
{"formula": "CoTe2O5", "space_group": "Pbcn", "property": "magnetic ground state among collinear orders", "method": {"name": "r²SCAN+U (U = 2.3 eV on Co)", "program": "dft", "known_error": "On oxides and halides with a U in our tests, it told rightly whether a magnet has a net moment or is an antiferromagnet in 158 of 184, missed measured ordered moments by 0.3 μB on average, and gave an order to 10 of 11 that really have none. Its competing phases and elements may have used any of our builds. Put on one zero, their energies agreed within 0.13 meV per atom in nine of ten, but about one magnetic run in fifty ended in another state."}, "notes": ["The moments are spins alone, and a site's is that within a sphere whose radius is about 0.4 of its atom's shortest bond.", "The values with spin–orbit coupling rest on a further run, with no atom moved and the spins started along c. All the others leave it out.", "In our tests on oxides, the gap in r²SCAN with a U missed measured ones by 0.5 eV on average, and was about as often too wide as too narrow."], "caution": "Some of these results are doubtful; see the notes after them.", "values": {"magnetic_order": "antiferromagnetic", "kind_of_order_is_decided_in_this_method": true, "net_moment_μB_per_formula_unit": 0.0, "site_moments_μB": {"Co": [2.64, -2.64]}, "with_spin_orbit": {"sizes_of_spin_moments_μB": {"Co": 2.63}}, "without_it_on_the_same_k_points": {"sizes_of_spin_moments_μB": {"Co": 2.64}}, "list_of_orders": [{"order": "the ground state's order (spins opposed in all of the Co–Co pairs at 3.26 Å, none at 6.23 Å and all at 6.49 Å)", "energy_meV_per_magnetic_atom": -5.3}, {"order": "spins opposed in all of the Co–Co pairs at 3.26 Å, half at 6.23 Å and half at 6.49 Å", "energy_meV_per_magnetic_atom": -4.6}, {"order": "spins opposed in all of the Co–Co pairs at 3.26 Å, all at 6.23 Å and none at 6.49 Å", "energy_meV_per_magnetic_atom": -3.8}, {"order": "spins opposed in half of the Co–Co pairs at 3.26 Å, half at 6.23 Å and all at 6.49 Å", "energy_meV_per_magnetic_atom": -3.5}, {"order": "parallel spins", "energy_meV_per_magnetic_atom": 0}]}, "structure": {"cell": {"a": 7.347, "b": 10.709, "c": 5.977}, "sites": [["Co", "4c", 0, 0.0613, 0.25], ["Te", "8d", 0.1338, 0.3467, 0.4899], ["O", "4c", 0, 0.4403, 0.25], ["O", "8d", 0.152, 0.0628, 0.9494], ["O", "8d", 0.1899, 0.2089, 0.3077]], "relaxed_in": "r²SCAN+U (U = 2.3 eV on Co)", "starting_structure": "a calculated one from the Materials Project"}, "ground_state": {"method": "r²SCAN+U", "program": "dft", "energy_above_hull_meV_per_atom": 25}, "notes_on_the_results": {"notes": ["By their coarse meshes of k-points, the list's energies can be several meV off.", "Another structure of this formula, one from the Materials Project in space group Pnma, lies 10 meV per atom below the crystal.", "Spins are opposed in all of the Co–Co pairs at 3.26 Å. The spins form alternating (101) layers, 2.3 Å apart.", "This is the lowest state found from 12 collinear starts. The list's distances and energies, per Co, are from rougher runs with fewer k-points, on the structure relaxed from parallel spins. With the full k-points, and relaxed only where that promised a gain, this state lies 5.2 meV per Co below parallel spins. Relaxing this order promised next to no gain, so its structure is the one to which the parallel start relaxed. The list leaves out further states, from −2.8 up.", "The electrons with a U may settle in several states, and this is the lowest that a search found in this cell."]}}